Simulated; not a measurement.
{"film": "amorphous Hf₂Si₂O₅N₂", "gas": "He", "method": "Plane-wave PAW DFT in VASP 6.6.1, at Γ, in fixed periodic cells with one neutral molecule or atom of the gas. The learned potential PET-MAD-S 1.6, with D3, proposed the sites and paths, and chose the optimiser's steps. Any structure here was then relaxed on r²SCAN+rVV10's own forces, with a cutoff of 400 eV and VASP's standard PAW datasets for most non-metals. Those settings also gave the vibrations, and leave multiple bonds such as N₂'s about 1% too long. Energies are single points at those structures, with more accurate datasets and a cutoff of 600 eV, in r²SCAN+rVV10, rev-vdW-DF2, PBE0-D3(BJ) and r²SCAN. The last lacks long-range dispersion, and any of them may prefer another site or path than the first's. Spin is assumed to be absent. Energies have no zero-point or thermal term, unless they say so.", "cells": "The film is modelled by 6 periodic cells, with no surface, which were chosen from 12 for a low energy, a wide gap and few dangling bonds. First the learned potential PET-MAD-S 1.6 quenched them from the melt at a median of about 70 K/ps, with springs to keep hot anions from pairing. r²SCAN, in an earlier build of our DFT code, then aged each by keeping whichever of over 100 local disturbances lowered it, and r²SCAN+rVV10 relaxed it to zero stress. This case tried 5 of them, with their atoms relaxed again in VASP.", "check_against_measurements": "This case has no verdict of its own. r²SCAN+rVV10's medians, with zero-point energy, were compared with measurements by marks that were set beforehand. For He, Ne, H₂, O₂, Ar and N₂ in plain, melt-quenched amorphous SiO₂ they're 0.07 eV from silica glass's heats of solution on average, and five bind too strongly. That passes the mark of 0.1 eV, but is 64% of their mean size, so it shows little more than that they're small. SiO₂ of ordinary density that was built by bond switching does the same.", "known_errors": "These are in r²SCAN+rVV10, with percentages of the values' mean size. A case's cells scatter by 0.12 eV (33%) on average, as a standard deviation, so a median of five is itself rough. In cells of 22 films, nearly all of light elements, eight k-points, relaxing at the final settings, or single points in a second code (our DFT code) each moved the value by at most 0.006 eV (under 2%) on average, as did eight copies of the cell with one molecule, in the learned potential. A harder search from another seed found a site more than 0.05 eV lower in 1 of 30 cells, by 0.38 eV (57% of that one).", "film_alone": {"atoms_in_a_cell": {"Hf": 20, "N": 20, "O": 50, "Si": 20}, "density_g_per_cm3": 6.2, "median_gap_at_Γ_eV": {"r²SCAN+rVV10": 3.24, "rev-vdW-DF2": 2.83, "PBE0-D3(BJ)": 5.04, "r²SCAN": 3.29}}, "definitions": "A cell's energy of solution is that of moving one molecule or atom from the vacuum to the lowest site found in that cell, and is negative where it binds. The gas has to stay whole, with no new covalent bond, though it may bind to a metal's ion, and H₂O, NH₃, HF and H₂ to any cation. The potential relaxed it from dozens of starts in each cell, and r²SCAN+rVV10 from the lowest few of those. A real film also has rare sites that cells so small lack, which could hold the first of a gas more tightly. The gas's vibrations are harmonic, with the film held. One whose force constant is negative or under 0.05 eV/Å² is listed as soft, and is raised to that wherever it's used. The film's strain energy is that of its atoms as they stand, with the gas taken away, minus the relaxed film's. Two of the film's atoms count as bonded up to 0.33 Å beyond their covalent radii's sum, but not a metal to a metal, Si or Ge, nor two cations that only share an edge. A bond is listed as broken or made only if their distance also changes by more than 0.5 Å.", "cells_with_a_value": 5, "doubts": ["Some of these results are doubtful; see the notes after them."], "median_energy_of_solution_eV": {"r²SCAN+rVV10": -0.01, "rev-vdW-DF2": 0.0, "PBE0-D3(BJ)": -0.02, "r²SCAN": 0.04}, "methods_with_dispersion_agree": {"on_the_sign": true, "spread_eV": 0.02}, "r²SCAN+rVV10's_median_with_the_gas's_zero-point_energy_eV": 0.02, "by_cell": {"cell 1": {"energy_above_the_free_gas_eV": {"r²SCAN+rVV10": 0.06, "rev-vdW-DF2": 0.09, "PBE0-D3(BJ)": 0.08, "r²SCAN": 0.13}, "r²SCAN+rVV10": {"zero-point_energy_above_the_free_gas's_eV": 0.04, "gas's_wavenumbers_per_cm": [180, 180, 340], "nearest_contacts_Å": "He···O 2.59, He···O 2.61, He···O 2.64, He···O 2.75, He···Si 2.80, He···O 2.81", "gas's_Bader_charge": -0.02, "from_its_centre_to_the_untouched_film's_nearest_atom_Å": 2.55, "film's_largest_move_Å": "O 0.03", "film's_strain_energy_eV": 0.0, "film's_bonds_changed": "none", "film's_atoms_within_4_Å_of_that_centre": "O 0.74 1.57 1.92; O -1.16 -1.60 -1.70; O -0.13 0.51 -2.58; O 2.42 -0.70 1.09; Si -1.60 -0.20 -2.29; O -0.19 -1.75 2.19; O -1.92 0.66 1.95; O -2.47 0.67 -1.21; O 0.12 2.82 -0.66; Hf -0.35 0.11 2.90; N 1.85 -1.55 -1.99; Si 1.38 -0.21 -2.89; Hf 3.27 -0.46 -0.81; N 2.34 1.09 -2.34; Si -0.97 -3.15 -1.28; Hf 0.50 3.36 1.15; Hf 2.89 1.14 1.93; N -1.49 -3.34 0.31; Si -0.55 -3.32 1.75; Hf 1.08 2.82 -2.49"}}, "cell 2": {"energy_above_the_free_gas_eV": {"r²SCAN+rVV10": -0.05, "rev-vdW-DF2": -0.05, "PBE0-D3(BJ)": -0.06, "r²SCAN": 0.0}, "r²SCAN+rVV10": {"zero-point_energy_above_the_free_gas's_eV": 0.02, "gas's_wavenumbers_per_cm": ["soft", 90, 120], "nearest_contacts_Å": "He···O 2.98, He···Hf 3.14, He···N 3.26, He···N 3.27, He···O 3.30, He···N 3.32", "gas's_Bader_charge": -0.02, "from_its_centre_to_the_untouched_film's_nearest_atom_Å": 2.97, "film's_largest_move_Å": "O 0.01", "film's_strain_energy_eV": 0.0, "film's_bonds_changed": "none", "film's_atoms_within_4_Å_of_that_centre": "O 2.72 0.27 -1.18; Hf -1.26 2.73 0.88; N -0.22 -0.44 3.22; N -1.59 0.16 -2.85; O 1.00 0.90 -3.02; N -1.75 2.58 -1.13; O 0.71 3.27 0.78; Si 2.29 1.44 -2.24; O -2.60 1.64 1.91; O 0.09 -3.15 1.81; Si -2.38 1.58 -2.35; O 1.85 2.81 -1.54; Hf -1.41 -2.14 2.70; O -2.46 -2.65 1.01; Si -0.17 0.14 -3.78; O -0.48 2.49 2.85; O -0.78 -3.34 -1.79; O -3.88 -0.49 0.36"}}, "cell 3": {"energy_above_the_free_gas_eV": {"r²SCAN+rVV10": 0.02, "rev-vdW-DF2": 0.04, "PBE0-D3(BJ)": 0.01, "r²SCAN": 0.07}, "r²SCAN+rVV10": {"zero-point_energy_above_the_free_gas's_eV": 0.03, "gas's_wavenumbers_per_cm": [100, 140, 280], "nearest_contacts_Å": "He···O 2.64, He···O 2.69, He···O 2.70, He···O 2.72, He···O 2.87, He···Si 2.97", "gas's_Bader_charge": -0.02, "from_its_centre_to_the_untouched_film's_nearest_atom_Å": 2.6, "film's_largest_move_Å": "O 0.05", "film's_strain_energy_eV": 0.0, "film's_bonds_changed": "none", "film's_atoms_within_4_Å_of_that_centre": "O 0.03 0.30 -2.62; O -1.35 2.27 -0.55; O 1.94 -0.32 1.85; O -0.08 -2.32 1.41; O -1.63 0.57 2.28; Si 0.96 -1.54 2.35; O -2.88 -0.72 0.40; Hf -0.58 2.08 -2.41; O 1.26 2.88 1.13; O -0.75 -2.17 -2.46; Si 0.20 -1.15 -3.26; Si -3.13 0.32 1.67; Si -0.63 0.69 3.53; O 0.17 -0.80 3.63; O 1.77 -1.54 -2.94; O 3.21 2.04 -0.33; N 1.04 3.26 -1.72; Hf 2.42 1.70 2.46; Si 2.03 3.27 -0.32; N 0.44 1.99 3.43; Si -3.26 -2.30 0.25"}}, "cell 4": {"energy_above_the_free_gas_eV": {"r²SCAN+rVV10": -0.01, "rev-vdW-DF2": 0.0, "PBE0-D3(BJ)": -0.02, "r²SCAN": 0.04}, "r²SCAN+rVV10": {"zero-point_energy_above_the_free_gas's_eV": 0.03, "gas's_wavenumbers_per_cm": [120, 150, 210], "nearest_contacts_Å": "He···O 2.70, He···O 2.78, He···O 2.87, He···O 2.88, He···O 2.97, He···O 2.97", "gas's_Bader_charge": -0.02, "from_its_centre_to_the_untouched_film's_nearest_atom_Å": 2.69, "film's_largest_move_Å": "O 0.02", "film's_strain_energy_eV": 0.0, "film's_bonds_changed": "none", "film's_atoms_within_4_Å_of_that_centre": "O 1.36 2.21 -0.73; O -1.74 -1.79 -1.22; O -1.11 2.43 -1.06; O -0.55 -2.06 1.94; O 1.53 -0.72 2.44; O 2.61 -1.41 0.06; N -0.97 0.51 2.93; O -2.68 1.47 0.79; O 2.04 -0.38 -2.43; Si -0.05 -0.89 3.10; Si 0.29 2.77 -1.82; Hf -2.23 -2.50 0.51; Si 2.40 -1.82 1.57; Si -2.65 2.42 -0.52; Hf 2.47 -2.24 -1.80; Hf 2.23 3.05 0.76; N 0.52 1.94 -3.33; Hf -2.95 0.58 2.46; O -3.10 -1.38 1.94; O 3.48 1.40 1.32"}}, "cell 5": {"energy_above_the_free_gas_eV": {"r²SCAN+rVV10": -0.03, "rev-vdW-DF2": -0.03, "PBE0-D3(BJ)": -0.03, "r²SCAN": 0.03}, "r²SCAN+rVV10": {"zero-point_energy_above_the_free_gas's_eV": 0.03, "gas's_wavenumbers_per_cm": [80, 140, 190], "nearest_contacts_Å": "He···O 2.76, He···O 2.77, He···O 2.87, He···O 2.97, He···O 2.98, He···O 3.11", "gas's_Bader_charge": -0.01, "from_its_centre_to_the_untouched_film's_nearest_atom_Å": 2.75, "film's_largest_move_Å": "O 0.01", "film's_strain_energy_eV": 0.0, "film's_bonds_changed": "none", "film's_atoms_within_4_Å_of_that_centre": "O -1.56 -2.02 1.04; O 0.07 2.76 0.13; O 2.65 -1.04 0.35; O -2.46 -1.01 -1.32; O 1.94 1.28 -1.86; O -1.83 1.77 -1.78; Si -2.79 -1.40 0.20; O 1.94 0.78 2.34; O 0.32 -1.33 -2.91; Si -1.17 3.03 -1.00; O -0.55 0.14 3.43; O -3.32 -0.18 1.11; O 2.81 2.14 0.24; Hf 3.56 0.53 -0.78; Hf 1.67 -0.01 -3.42; Si 1.02 0.29 3.74; Si 2.65 2.21 1.85; Si -1.20 -3.60 1.17"}}}, "notes_on_the_results": {"doubts": ["At cell 1's lowest site, the relaxation stopped at its limit, with forces of up to 0.04 eV/Å."]}, "run_times": ["r²SCAN+rVV10 relaxation and vibrations of the free gas, in VASP (1 atoms): 45 s on 16 vCPUs (AMD EPYC).", "single points in r²SCAN+rVV10, then rev-vdW-DF2, then r²SCAN, then PBE0-D3(BJ), in VASP, 16 runs (1 to 111 atoms): 185 to 4,145 s each on 16 vCPUs (AMD EPYC, Intel Xeon).", "r²SCAN+rVV10 relaxation of the film alone, in VASP, 5 runs (110 atoms): 228 to 423 s each on 16 vCPUs (AMD EPYC, Intel Xeon).", "the search for sites and paths with the learned potential PET-MAD-S 1.6, 5 runs (111 atoms): 984 to 2,233 s each on 16 vCPUs (AMD EPYC, Intel Xeon).", "r²SCAN+rVV10 relaxation of the gas at a site, in VASP, 20 runs (111 atoms): 177 to 2,922 s each on 16 vCPUs (AMD EPYC, Intel Xeon).", "r²SCAN+rVV10 search for the saddle at a top, in VASP, 12 runs (111 atoms): 367 to 881 s each on 16 vCPUs (AMD EPYC, Intel Xeon).", "r²SCAN+rVV10 relaxations from both sides of the highest top, in VASP, 5 runs (111 atoms): 937 to 2,055 s each on 16 vCPUs (AMD EPYC, Intel Xeon).", "single points in r²SCAN+rVV10, in VASP, 10 runs (110 atoms): 289 to 617 s each on 16 vCPUs (AMD EPYC, Intel Xeon).", "r²SCAN+rVV10 vibrations of the gas in the held film, in VASP, 10 runs (111 atoms): 383 to 707 s each on 16 vCPUs (AMD EPYC, Intel Xeon)."]}